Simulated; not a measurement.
{"material": "amorphous SiO₂/largely crystalline HfO₂ with an oxide layer of 50% Ge and 50% Pm", "family": "dipole layers between amorphous silica and largely crystalline hafnia", "design": {"dopant": "Pm", "codopant": "Ge", "share": 50}, "added_cations_1e14_per_cm2": {"Ge": 3.63, "Pm": 3.63}, "method": "Learned potentials made this structure. NEP89 quenched the two films, and PET-MAD relaxed them, and then, with every mass set to 25 u, melted the middle of the stack at 5000 K, held it at 3200 K for 4.5 ps, cooled it to 1400 K in 9 ps and then to 100 K, and relaxed it. r²SCAN in our DFT code at 500 eV (PAW, Γ point, dipole correction) then relaxed it for up to 12 steps, towards 0.12 eV/Å. Atoms tagged 0 stayed where the potentials put them, and those tagged 2 moved as one body. The undoped stacks' and crystalline oxides' values were calculated beforehand in our DFT code, with the same PAW files. A threshold shift is the vacuum step of a blank, which is the same stack with a layer of HfO₂, less this stack's. The learned potential is poor for open 4f shells, so it melted La in place of Pm, and only the DFT relaxation tells the two apart. There Pm is trivalent, with its 4f electrons held in the core, so their levels are left out of the gap.", "check_against_measurements": "This method missed its check: for six elements, differences between mean shifts were 0.32 V off, where 0.25 was allowed and predicting no change gives 0.44. That supports a large change's direction, and not its size. The other quantities are unchecked. No measured shift was compared for Ge. No measured shift was compared for Pm.", "limits": "There is no silicon channel, gate metal or fixed charge, and the layer was put at the interface by hand. The potentials have no explicit long-range electrostatics. PET-MAD's energies favour large dipoles more than r²SCAN's do, so it probably exaggerates differences between layers. The slab's free faces can set its gap. The melt's height is fixed by an assumed volume for each oxide, which the added thickness mostly repeats.", "note": "This is one small glass. Its step scatters from glass to glass by 0.6 to 1.2 V, depending on the layer, so only the mean of many is a prediction. A state's shares are as our DFT code divides it among the atoms, and another division would give other shares.", "caution": "Some of these results are doubtful; see the notes after them.", "zero_of_the_shifts": "The blank only adds HfO₂ to HfO₂, which should shift nothing, yet its vacuum step lies 0.26 ± 0.05 V from that of the stack with no layer, for an unknown cause. So the zero of these shifts is unsure by about that much, and those from the blank were mostly more negative than the measured ones. This layer's mean shift is negative from the blank and positive from the stack with no layer, so the calculation doesn't show which way it moves a threshold.", "threshold_shift_of_all_cells_V": {"mean": -0.233, "standard_error": 0.072, "cells": 126, "mean_from_the_stack_with_no_layer": 0.036}, "r2SCAN": {"vacuum_step_hafnia_less_silica_eV": -0.85, "slab_gap_eV": 4.105, "highest_filled_state_shares": {"O": 0.95, "Si": 0.0, "Hf": 0.04, "Pm": 0.0, "Ge": 0.0}, "lowest_empty_state_shares": {"O": 0.55, "Si": 0.02, "Hf": 0.11, "Pm": 0.11, "Ge": 0.21}, "threshold_shift_V": -0.101, "largest_force_left_eV_per_angstrom": 0.114, "dopants": {"Ge": {"effective_coordination_number": 4.14, "oxygen_bond_angstrom": 1.776, "share_of_its_oxygens_on_Si": 0.29, "share_of_its_oxygens_on_Hf": 0.53}, "Pm": {"effective_coordination_number": 5.05, "oxygen_bond_angstrom": 2.356, "share_of_its_oxygens_on_Si": 0.22, "share_of_its_oxygens_on_Hf": 0.61}}, "Si_O_Si_bridges": 43, "oxygens_on_one_Si": 10, "O_O_bonds": 0}, "structure_from_the_learned_potentials": {"cell_angstrom": [10.5, 10.5, 29.0], "elements": "O O O O Si O O Si O O O Si O O Si O O Si O O O O O O O O O O Si O Si O Si O O Si O Si O O O O Si O Si O O Si O O Si Si Si O O Si O O O O O Si Si O Si Si O Si Si Si O O O O O O O O O O Hf Hf Hf Hf Hf O Hf O O Hf Hf O O O O O O O O Hf O O O Hf Hf O Hf O O Hf Hf O Hf O O Hf O O O O O O Hf O O Hf Hf Hf O O Hf Hf Hf O Hf O O O O O O O O O Pm O O O Ge O O O Pm O O Ge O Pm O O Ge O O Pm Ge O", "tags": "0100001010110000100011001011011001110111011010101010100011111110001101102121212122212111221212222211221212211112222121111221121121112222111112211111111111111111111111", "positions_angstrom": [[1.927, 1.31, 7.497], [6.602, 6.492, 11.975], [3.949, 4.829, 5.726], [0.362, 1.265, 5.376], [1.901, 1.433, 5.864], [4.692, 8.739, 5.242], [5.825, 7.772, 13.993], [2.369, 4.428, 5.856], [0.518, 1.573, 12.191], [0.579, 6.617, 7.299], [0.266, 6.639, 11.858], [7.124, 8.687, 13.648], [9.398, 4.539, 7.077], [5.057, 4.369, 7.926], [8.849, 8.543, 5.921], [2.846, 0.21, 5.349], [0.995, 9.295, 11.746], [0.757, 1.27, 8.613], [10.086, 7.746, 5.2], [2.122, 8.178, 5.72], [7.184, 1.091, 10.804], [8.771, 4.968, 11.343], [7.41, 8.107, 5.288], [7.438, 3.297, 8.302], [5.254, 2.491, 9.637], [5.612, 6.641, 6.535], [4.835, 7.881, 9.31], [2.34, 8.036, 9.904], [5.364, 5.053, 6.495], [0.782, 4.135, 11.657], [3.528, 1.654, 12.434], [6.166, 9.104, 7.36], [8.04, 3.655, 6.825], [2.76, 2.426, 11.228], [0.09, 5.236, 9.418], [8.751, 8.127, 9.1], [9.86, 1.13, 7.809], [1.067, 0.117, 12.774], [4.913, 1.116, 11.869], [0.636, 2.489, 9.649], [2.357, 2.89, 5.302], [7.986, 9.384, 9.767], [7.433, 5.794, 10.809], [6.804, 4.389, 6.014], [1.176, 2.657, 11.155], [1.598, 4.3, 7.311], [2.643, 0.44, 12.997], [5.981, 8.136, 6.052], [4.19, 8.332, 11.897], [1.528, 5.65, 5.101], [5.604, 1.147, 10.41], [9.491, 1.085, 6.221], [6.048, 3.729, 9.014], [8.904, 10.156, 5.77], [3.611, 9.394, 7.548], [0.962, 7.053, 5.782], [3.739, 2.771, 13.592], [10.259, 8.19, 9.666], [8.016, 6.785, 9.642], [1.11, 10.442, 9.475], [6.443, 4.704, 10.199], [7.855, 10.12, 11.208], [3.774, 7.559, 10.511], [8.875, 8.168, 7.495], [4.966, 9.235, 8.438], [0.256, 5.11, 7.815], [3.955, 6.056, 11.092], [10.346, 5.341, 11.025], [3.306, 9.262, 5.948], [1.067, 8.972, 10.13], [5.152, 10.452, 9.459], [8.444, 2.309, 6.001], [2.546, 6.589, 23.837], [8.075, 5.385, 18.29], [2.542, 1.34, 23.84], [6.143, 0.067, 20.125], [6.044, 9.029, 23.896], [6.348, 7.88, 19.622], [4.291, 1.379, 21.886], [3.954, 8.662, 19.089], [9.545, 5.218, 22.366], [4.295, 2.632, 23.47], [0.796, 7.881, 23.467], [9.849, 4.285, 18.518], [7.793, 7.882, 23.467], [0.511, 5.913, 18.04], [0.753, 6.823, 19.836], [9.606, 0.158, 20.213], [7.794, 1.382, 21.885], [0.795, 2.631, 23.468], [0.703, 1.503, 19.789], [2.545, 9.03, 23.899], [2.564, 8.786, 16.511], [0.796, 4.103, 22.079], [0.79, 1.381, 21.884], [2.545, 3.781, 23.897], [9.543, 6.586, 23.838], [7.792, 6.632, 21.883], [9.672, 5.427, 20.29], [2.636, 10.052, 18.208], [6.043, 6.588, 23.838], [9.545, 3.777, 23.891], [5.232, 6.418, 17.678], [2.547, 10.468, 22.371], [9.857, 9.356, 18.329], [6.044, 1.339, 23.84], [6.044, 5.218, 22.367], [1.221, 3.225, 18.796], [2.284, 0.255, 20.143], [1.13, 7.34, 16.6], [2.825, 3.268, 17.454], [7.794, 9.355, 22.08], [6.044, 10.468, 22.37], [9.545, 9.026, 23.891], [6.045, 3.78, 23.894], [7.837, 1.21, 19.623], [4.292, 6.629, 21.881], [9.369, 7.911, 19.661], [6.092, 5.336, 20.214], [7.28, 9.733, 14.862], [9.893, 8.351, 16.684], [4.294, 4.103, 22.08], [4.294, 7.88, 23.468], [9.179, 3.731, 16.766], [6.915, 2.037, 18.056], [7.795, 2.632, 23.468], [7.828, 6.593, 19.817], [10.378, 8.063, 13.289], [4.294, 9.353, 22.081], [2.519, 5.918, 20.172], [7.113, 0.499, 16.366], [4.429, 6.262, 19.517], [9.546, 10.468, 22.368], [0.798, 9.354, 22.081], [2.545, 5.218, 22.367], [7.794, 4.104, 22.079], [4.052, 4.328, 18.652], [9.314, 2.636, 19.607], [1.317, 3.049, 15.962], [0.693, 0.391, 18.061], [1.271, 8.38, 18.689], [9.545, 1.336, 23.84], [0.794, 6.629, 21.883], [3.279, 1.397, 17.707], [6.203, 4.181, 17.592], [0.754, 6.93, 14.622], [5.683, 1.446, 15.418], [6.81, 9.362, 12.188], [10.07, 2.807, 15.606], [6.575, 3.474, 13.84], [8.87, 1.477, 15.392], [4.019, 6.014, 13.858], [8.407, 2.246, 13.063], [5.69, 9.71, 17.295], [4.365, 3.772, 15.97], [4.933, 6.809, 12.577], [9.109, 10.495, 12.083], [4.422, 7.456, 15.883], [0.425, 9.903, 14.036], [8.155, 10.362, 18.086], [5.171, 2.909, 14.656], [10.05, 3.536, 14.018], [8.498, 7.836, 13.54], [2.036, 4.86, 14.226], [5.601, 9.313, 18.995], [2.534, 5.88, 16.233]]}, "structure_after_r2SCAN": {"cell_angstrom": [10.5, 10.5, 29.0], "elements": "O O O O Si O O Si O O O Si O O Si O O Si O O O O O O O O O O Si O Si O Si O O Si O Si O O O O Si O Si O O Si O O Si Si Si O O Si O O O O O Si Si O Si Si O Si Si Si O O O O O O O O O O Hf Hf Hf Hf Hf O Hf O O Hf Hf O O O O O O O O Hf O O O Hf Hf O Hf O O Hf Hf O Hf O O Hf O O O O O O Hf O O Hf Hf Hf O O Hf Hf Hf O Hf O O O O O O O O O Pm O O O Ge O O O Pm O O Ge O Pm O O Ge O O Pm Ge O", "tags": "0100001010110000100011001011011001110111011010101010100011111110001101102121212122212111221212222211221212211112222121111221121121112222111112211111111111111111111111", "positions_angstrom": [[1.927, 1.31, 7.497], [6.633, 6.454, 12.03], [3.949, 4.829, 5.726], [0.362, 1.265, 5.376], [1.901, 1.433, 5.864], [4.692, 8.739, 5.242], [5.865, 7.8, 14.03], [2.369, 4.428, 5.856], [0.523, 1.577, 12.147], [0.579, 6.617, 7.299], [0.245, 6.679, 11.827], [7.18, 8.694, 13.659], [9.398, 4.539, 7.077], [5.057, 4.369, 7.926], [8.849, 8.543, 5.921], [2.846, 0.21, 5.349], [1.0, 9.311, 11.754], [0.757, 1.27, 8.613], [10.086, 7.746, 5.2], [2.122, 8.178, 5.72], [7.174, 1.104, 10.843], [8.786, 4.964, 11.328], [7.41, 8.107, 5.288], [7.438, 3.297, 8.302], [5.272, 2.519, 9.679], [5.612, 6.641, 6.535], [4.859, 7.89, 9.317], [2.379, 8.068, 9.928], [5.364, 5.053, 6.495], [0.819, 4.175, 11.637], [3.549, 1.697, 12.49], [6.166, 9.104, 7.36], [8.04, 3.655, 6.825], [2.783, 2.486, 11.29], [0.088, 5.247, 9.41], [8.786, 8.164, 9.108], [9.86, 1.13, 7.809], [1.071, 0.134, 12.776], [4.878, 1.083, 11.869], [0.68, 2.502, 9.641], [2.357, 2.89, 5.302], [8.084, 9.46, 9.772], [7.455, 5.812, 10.824], [6.804, 4.389, 6.014], [1.203, 2.688, 11.155], [1.598, 4.3, 7.311], [2.627, 0.502, 13.046], [5.981, 8.136, 6.052], [4.226, 8.34, 11.915], [1.528, 5.65, 5.101], [5.601, 1.154, 10.431], [9.491, 1.085, 6.221], [6.054, 3.745, 9.021], [8.904, 10.156, 5.77], [3.611, 9.394, 7.548], [0.962, 7.053, 5.782], [3.821, 2.806, 13.65], [10.312, 8.196, 9.623], [8.037, 6.853, 9.699], [1.127, 10.457, 9.486], [6.454, 4.775, 10.15], [7.877, 10.153, 11.227], [3.808, 7.569, 10.529], [8.875, 8.168, 7.495], [4.966, 9.235, 8.438], [0.256, 5.11, 7.815], [3.997, 6.069, 11.098], [10.352, 5.358, 11.018], [3.306, 9.262, 5.948], [1.092, 8.985, 10.139], [5.168, 10.472, 9.44], [8.444, 2.309, 6.001], [2.705, 6.606, 23.803], [8.184, 5.333, 18.28], [2.7, 1.357, 23.806], [6.317, 0.068, 20.091], [6.202, 9.046, 23.861], [6.478, 7.866, 19.617], [4.45, 1.396, 21.851], [4.101, 8.679, 19.099], [9.703, 5.235, 22.331], [4.453, 2.65, 23.436], [0.954, 7.898, 23.433], [9.984, 4.281, 18.495], [7.951, 7.899, 23.433], [0.649, 5.92, 18.03], [0.886, 6.855, 19.806], [9.775, 0.158, 20.169], [7.952, 1.399, 21.851], [0.953, 2.648, 23.434], [0.862, 1.5, 19.745], [2.703, 9.047, 23.865], [2.775, 8.673, 16.504], [0.954, 4.12, 22.045], [0.949, 1.398, 21.849], [2.703, 3.798, 23.863], [9.701, 6.603, 23.803], [7.95, 6.648, 21.848], [9.817, 5.447, 20.259], [2.795, 10.055, 18.166], [6.201, 6.605, 23.803], [9.703, 3.794, 23.856], [5.343, 6.428, 17.666], [2.705, 10.485, 22.336], [10.007, 9.368, 18.261], [6.202, 1.356, 23.806], [6.202, 5.235, 22.332], [1.364, 3.223, 18.728], [2.446, 0.259, 20.092], [1.282, 7.296, 16.579], [2.977, 3.299, 17.417], [7.952, 9.372, 22.045], [6.203, 10.485, 22.336], [9.703, 9.043, 23.857], [6.203, 3.797, 23.86], [8.001, 1.219, 19.577], [4.45, 6.646, 21.846], [9.491, 7.914, 19.567], [6.231, 5.326, 20.164], [7.384, 9.809, 14.8], [10.084, 8.369, 16.612], [4.452, 4.12, 22.046], [4.452, 7.897, 23.433], [9.425, 3.781, 16.706], [7.063, 2.082, 18.042], [7.953, 2.65, 23.434], [7.976, 6.585, 19.783], [10.439, 8.034, 13.335], [4.453, 9.37, 22.047], [2.661, 5.974, 20.139], [7.205, 0.52, 16.348], [4.564, 6.324, 19.517], [9.704, 10.485, 22.334], [0.956, 9.371, 22.047], [2.703, 5.234, 22.333], [7.952, 4.121, 22.044], [4.158, 4.338, 18.672], [9.481, 2.635, 19.585], [1.518, 3.094, 15.859], [0.857, 0.397, 18.008], [1.417, 8.405, 18.661], [9.703, 1.353, 23.806], [0.952, 6.646, 21.849], [3.405, 1.418, 17.654], [6.253, 4.199, 17.773], [0.891, 6.862, 14.59], [5.739, 1.418, 15.425], [6.874, 9.297, 12.162], [10.25, 2.826, 15.542], [6.697, 3.329, 13.724], [8.998, 1.53, 15.341], [4.062, 5.995, 13.859], [8.553, 2.197, 13.104], [5.85, 9.712, 17.285], [4.672, 3.823, 16.017], [4.968, 6.815, 12.59], [9.096, 10.567, 12.141], [4.497, 7.289, 15.842], [0.448, 9.897, 14.041], [8.329, 10.409, 18.022], [5.32, 2.902, 14.654], [10.225, 3.537, 13.954], [8.557, 7.828, 13.587], [2.086, 4.839, 14.226], [5.755, 9.31, 18.978], [2.647, 5.782, 16.213]]}, "notes_on_the_results": {"known_limit": "Where our DFT code holds a lanthanide's 4f shell in the core, it uses pslibrary's PAW files with an added f projector. That projector was set by agreement with VASP, so a repeat in VASP isn't wholly independent. "}, "run_times": ["melt and quench of 2 cells with the learned potential PET-MAD, 64 runs (166 atoms): 2,229 to 7,440 s each on 4 vCPUs (AMD EPYC, Intel Xeon).", "r²SCAN relaxation in our DFT code, 127 runs (166 atoms): 146 to 2,264 s each on 16 vCPUs (AMD EPYC, Intel Xeon).", "HSE06 single point in our DFT code, 4 runs (166 atoms): 524 to 1,050 s each on 16 vCPUs (AMD EPYC, Intel Xeon)."]}